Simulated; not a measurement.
{"formula": "ZrTaTe4", "space_group": "C2/m", "property": "one free layer's structure and bands, and the energy to peel it off the crystal", "method": {"name": "r²SCAN+rVV10", "program": "dft", "known_error": "In our tests its exfoliation energies lay within the wide scatter of measurements for three crystals and 35% under the one measurement for a fourth, and of gapless layers only graphene has been compared, whose work function it put 0.3 eV too low."}, "notes": ["The layer's values leave out spin–orbit coupling.", "The shortest contact between the crystal's layers is Te–Te.", "The layer was relaxed with about 14 Å of vacuum between its images, keeping its symmetry, and wasn't tested for distortions or unstable vibrations. Its cell is converged to about 0.3% by its stress, with any steps made between relaxations in fixed cells.", "The space group and the ground state are the bulk crystal's, as are the sizes of the errors in the later notes, though their warnings about the method hold for the layer too."], "caution": "Some of these results are doubtful; see the notes after them.", "values": {"exfoliation_energy_meV_per_Å2": 22.7, "exfoliation_energy_meV_per_atom": 96, "exfoliation_energy_from_a_better_stacking_meV_per_Å2": 23.1, "layer_band_gap_eV": 0.0, "layer_states_at_fermi_level_per_eV_per_atom": 0.46, "layer_work_function_eV": 4.65, "layer_magnetic_order": "none", "layer_thickness_between_outermost_nuclei_Å": 3.61, "layer_strain_when_freed_percent": 0.0, "layer_spacing_in_the_crystal_Å": 6.81, "shortest_contact_between_layers_Å": 3.87}, "structure": {"free_layer": {"layer_group_in_its_standard_setting": "p2/m11", "cell": {"a": 3.835, "b": 6.649, "gamma": 90.0}, "columns": ["element", "x", "y", "height_Å"], "atoms": [["Zr", 0.0, 0.0, 0.0], ["Ta", 0.5, 0.5, 0.0], ["Te", 0.5, 0.1756, -1.807], ["Te", 0.0, 0.6589, -1.769], ["Te", 0.0, 0.3411, 1.769], ["Te", 0.5, 0.8244, 1.807]], "relaxed_in": "r²SCAN+rVV10"}, "bulk_crystal": {"cell": {"a": 15.185, "b": 3.835, "c": 6.649, "beta": 116.31}, "sites": [["Zr", "2a", 0, 0, 0], ["Ta", "2d", 0, 0.5, 0.5], ["Te", "4i", 0.1301, 0, 0.4726], ["Te", "4i", 0.3676, 0, 0.0412]], "relaxed_in": "r²SCAN+rVV10", "starting_structure": "a calculated one from the Alexandria database"}}, "ground_state": {"method": "r²SCAN+rVV10", "program": "dft", "energy_above_hull_meV_per_atom": 40, "magnetic_order": "none"}, "notes_on_the_results": {"notes": ["By an estimate from runs of rigid layers, the crystal would gain 0.4 meV/Å² by sliding its layers to another stacking."]}, "run_times": {"this_property": ["r²SCAN+rVV10 single point, 11 runs (6 atoms): from 13 s (135 k-points, spin-polarised, cell with vacuum) to 34 s (1,350 k-points) on 16 vCPUs (AMD EPYC), summing to 4.6 min.", "r²SCAN+rVV10 single point, 2 runs (6 atoms, 135 k-points, cell with vacuum): 17 to 22 s each on 4 vCPUs (AMD EPYC).", "r²SCAN+rVV10 relaxation in a fixed cell, 3 runs (6 atoms, 135 k-points, cell with vacuum, 4 steps): 11 to 13 s each on 16 vCPUs (AMD EPYC), summing to 36 s.", "r²SCAN+rVV10 single point with band energies (6 atoms, 135 k-points, bands at 150 k-points, cell with vacuum): 11 s on 16 vCPUs (AMD EPYC).", "Together these used 88 vCPU-minutes."]}}